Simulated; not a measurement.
{"series": "The ions of Fe(CO)ₙ(NO)2, in the gas", "what_changes": "the number of CO ligands, n", "about": "These values are gathered from the members' own records, and the series may have further members that aren't given here. A pair of members is compared in the methods that have both. The methods disagree on it if two put it in opposite orders, each by more than any stated margin, and it's otherwise too close to tell if one is within that margin. Signs are counted likewise. A percentage is null where the mean size is within the margin. Agreement between methods doesn't show that they're right.", "quantities": [{"quantity": "the vertical ionisation energy, in eV", "methods_and_checks": ["Single points in PySCF, in a triple-zeta basis with diffuse functions (quadruple zeta for CCSD(T)), on ωB97X-D3(BJ) structures, with a shared spin–orbit shift and, unless the value is vertical, zero-point energy. A member may never have been made. The check that follows covers only the members that are marked as within it. On 24 measured vertical ionisation energies of transition metals' compounds (d⁰ and d¹⁰ halides and oxides, metallocenes and two carbonyls), ωB97M-V is off by a mean of 0.22 eV (2.3%), which passes the limit of 5% that was set beforehand, as do its trends."], "members": [{"member": "Fe(NO)2", "note": "In ωB97M-V, Fe(NO)2⁺ at the neutral's structure is a mixture of spins (⟨S²⟩ is 2.47, against 0.75 for a pure doublet), and no energy is corrected for that. In r²SCAN-D4, Fe(NO)2⁺ at the neutral's structure slid away from the electronic state that it started in. Its own record has more doubts.", "ωB97M-V": 8.49, "PBE0-D3(BJ)": 8.49, "r²SCAN-D4": 8.28, "B2GP-PLYP-D3(BJ)": 8.07, "CCSD(T)": 8.14}, {"member": "Fe(CO)(NO)2", "note": "ωB97M-V is 0.43 eV from CCSD(T) for this value, so the main value is unsure. In ωB97M-V, Fe(CO)(NO)2⁺ at the neutral's structure is a mixture of spins (⟨S²⟩ is 2.19, against 0.75 for a pure doublet), and no energy is corrected for that. Its own record has more doubts.", "ωB97M-V": 8.19, "PBE0-D3(BJ)": 8.17, "r²SCAN-D4": 8.03, "B2GP-PLYP-D3(BJ)": 7.75, "CCSD(T)": 7.76}, {"member": "Fe(CO)2(NO)2", "note": "In ωB97M-V, Fe(CO)2(NO)2⁺ at the neutral's structure is a mixture of spins (⟨S²⟩ is 2.23, against 0.75 for a pure doublet), and no energy is corrected for that. In ωB97M-V, Fe(CO)2(NO)2 is a mixture of spins (⟨S²⟩ is 1.84, against 0.00 for a pure singlet), and no energy is corrected for that.", "ωB97M-V": 8.04, "PBE0-D3(BJ)": 8.14, "r²SCAN-D4": 8.34, "B2GP-PLYP-D3(BJ)": 7.87}], "agreement": {"margin": 0.05, "all methods": {"on_each_member's_sign": {"agree": 3, "disagree": 0}, "on_each_pair's_order": {"agree": 1, "disagree": 2}}, "PBE0-D3(BJ) against ωB97M-V": {"on_each_member's_sign": {"agree": 3, "disagree": 0}, "on_each_pair's_order": {"agree": 2, "disagree": 0, "too_close_to_tell": 1}, "mean_difference": 0.0267, "mean_absolute_difference_as_percent_of_the_mean_size": 0.5, "mean_absolute_difference_in_changes_between_members_as_percent_of_their_mean_size": 26.7}, "r²SCAN-D4 against ωB97M-V": {"on_each_member's_sign": {"agree": 3, "disagree": 0}, "on_each_pair's_order": {"agree": 1, "disagree": 2}, "mean_difference": -0.0233, "mean_absolute_difference_as_percent_of_the_mean_size": 2.7, "mean_absolute_difference_in_changes_between_members_as_percent_of_their_mean_size": 113.3}, "B2GP-PLYP-D3(BJ) against ωB97M-V": {"on_each_member's_sign": {"agree": 3, "disagree": 0}, "on_each_pair's_order": {"agree": 2, "disagree": 1}, "mean_difference": -0.343, "mean_absolute_difference_as_percent_of_the_mean_size": 4.2, "mean_absolute_difference_in_changes_between_members_as_percent_of_their_mean_size": 60.0}, "CCSD(T) against ωB97M-V": {"on_each_member's_sign": {"agree": 2, "disagree": 0}, "on_each_pair's_order": {"agree": 1, "disagree": 0}, "mean_difference": -0.39, "mean_absolute_difference_as_percent_of_the_mean_size": 4.7, "mean_absolute_difference_in_changes_between_members_as_percent_of_their_mean_size": 26.7}}}, {"quantity": "the adiabatic ionisation energy, in eV", "methods_and_checks": ["Single points in PySCF, in a triple-zeta basis with diffuse functions (quadruple zeta for CCSD(T)), on ωB97X-D3(BJ) structures, with a shared spin–orbit shift and, unless the value is vertical, zero-point energy. A member may never have been made. Each ion has the lowest form that any start reached. Other isomers weren't searched for, and may lie lower. The check that follows covers only the members that are marked as within it. On 23 measured adiabatic ionisation energies of transition metals' compounds (small oxides, carbonyls, Cp compounds and three monofluorides), ωB97M-V is off by a mean of 0.22 eV (2.9%), which passes the limit of 5% that was set beforehand, as do its trends."], "members": [{"member": "Fe(NO)2", "note": "ωB97M-V is 0.53 eV from CCSD(T) for this value, so the main value is unsure. In ωB97M-V, Fe(NO)2 is a mixture of spins (⟨S²⟩ is 3.01, against 0.00 for a pure singlet), and no energy is corrected for that. Its own record has more doubts.", "ωB97M-V": 8.04, "PBE0-D3(BJ)": 7.9, "r²SCAN-D4": 7.47, "B2GP-PLYP-D3(BJ)": 7.97, "CCSD(T)": 7.5}, {"member": "Fe(CO)(NO)2", "note": "In ωB97M-V, Fe(CO)(NO)2 is a mixture of spins (⟨S²⟩ is 2.51, against 0.00 for a pure singlet), and no energy is corrected for that. In ωB97M-V, Fe(CO)(NO)2⁺ is a mixture of spins (⟨S²⟩ is 2.44, against 0.75 for a pure doublet), and no energy is corrected for that.", "ωB97M-V": 7.73, "PBE0-D3(BJ)": 7.77, "r²SCAN-D4": 7.79, "B2GP-PLYP-D3(BJ)": 7.56, "CCSD(T)": 7.44}, {"member": "Fe(CO)2(NO)2", "note": "In ωB97M-V, Fe(CO)2(NO)2 is a mixture of spins (⟨S²⟩ is 1.84, against 0.00 for a pure singlet), and no energy is corrected for that. In ωB97M-V, Fe(CO)2(NO)2⁺ is a mixture of spins (⟨S²⟩ is 2.38, against 0.75 for a pure doublet), and no energy is corrected for that.", "ωB97M-V": 7.58, "PBE0-D3(BJ)": 7.8, "r²SCAN-D4": 8.27, "B2GP-PLYP-D3(BJ)": 7.42}], "agreement": {"margin": 0.05, "all methods": {"on_each_member's_sign": {"agree": 3, "disagree": 0}, "on_each_pair's_order": {"agree": 0, "disagree": 3}}, "PBE0-D3(BJ) against ωB97M-V": {"on_each_member's_sign": {"agree": 3, "disagree": 0}, "on_each_pair's_order": {"agree": 2, "disagree": 0, "too_close_to_tell": 1}, "mean_difference": 0.04, "mean_absolute_difference_as_percent_of_the_mean_size": 1.7, "mean_absolute_difference_in_changes_between_members_as_percent_of_their_mean_size": 78.3}, "r²SCAN-D4 against ωB97M-V": {"on_each_member's_sign": {"agree": 3, "disagree": 0}, "on_each_pair's_order": {"agree": 0, "disagree": 3}, "mean_difference": 0.06, "mean_absolute_difference_as_percent_of_the_mean_size": 5.7, "mean_absolute_difference_in_changes_between_members_as_percent_of_their_mean_size": 273.9}, "B2GP-PLYP-D3(BJ) against ωB97M-V": {"on_each_member's_sign": {"agree": 3, "disagree": 0}, "on_each_pair's_order": {"agree": 3, "disagree": 0}, "mean_difference": -0.133, "mean_absolute_difference_as_percent_of_the_mean_size": 1.7, "mean_absolute_difference_in_changes_between_members_as_percent_of_their_mean_size": 21.7}, "CCSD(T) against ωB97M-V": {"on_each_member's_sign": {"agree": 2, "disagree": 0}, "on_each_pair's_order": {"agree": 1, "disagree": 0}, "mean_difference": -0.415, "mean_absolute_difference_as_percent_of_the_mean_size": 5.3, "mean_absolute_difference_in_changes_between_members_as_percent_of_their_mean_size": 80.6}}}, {"quantity": "the adiabatic electron affinity, in eV", "methods_and_checks": ["Single points in PySCF, in a triple-zeta basis with diffuse functions (quadruple zeta for CCSD(T)), on ωB97X-D3(BJ) structures, with a shared spin–orbit shift and, unless the value is vertical, zero-point energy. A member may never have been made. Each ion has the lowest form that any start reached. Other isomers weren't searched for, and may lie lower. The check that follows covers only the members that are marked as within it. On 36 measured adiabatic electron affinities of transition metals' compounds (mostly oxides and carbonyls, with only two halides), ωB97M-V is off by a mean of 0.20 eV (9.8%), which passes the limit of 12% that was set beforehand, as do its trends."], "members": [{"member": "Fe(NO)2", "note": "In ωB97M-V, Fe(NO)2 is a mixture of spins (⟨S²⟩ is 3.01, against 0.00 for a pure singlet), and no energy is corrected for that. In ωB97M-V, Fe(NO)2⁻ is a mixture of spins (⟨S²⟩ is 2.95, against 0.75 for a pure doublet), and no energy is corrected for that.", "ωB97M-V": 1.75, "PBE0-D3(BJ)": 1.59, "r²SCAN-D4": 1.72, "B2GP-PLYP-D3(BJ)": 1.84}, {"member": "Fe(CO)(NO)2", "note": "In ωB97M-V, Fe(CO)(NO)2 is a mixture of spins (⟨S²⟩ is 2.51, against 0.00 for a pure singlet), and no energy is corrected for that. In ωB97M-V, Fe(CO)(NO)2⁻ is a mixture of spins (⟨S²⟩ is 2.64, against 0.75 for a pure doublet), and no energy is corrected for that.", "ωB97M-V": 1.44, "PBE0-D3(BJ)": 1.5, "r²SCAN-D4": 1.76, "B2GP-PLYP-D3(BJ)": 1.24, "CCSD(T)": 1.66}, {"member": "Fe(CO)2(NO)2", "note": "In ωB97M-V, Fe(CO)2(NO)2 is a mixture of spins (⟨S²⟩ is 1.84, against 0.00 for a pure singlet), and no energy is corrected for that. In ωB97M-V, Fe(CO)2(NO)2⁻ is a mixture of spins (⟨S²⟩ is 2.12, against 0.75 for a pure doublet), and no energy is corrected for that.", "ωB97M-V": 1.64, "PBE0-D3(BJ)": 1.78, "r²SCAN-D4": 1.95, "B2GP-PLYP-D3(BJ)": 1.94}], "agreement": {"margin": 0.05, "all methods": {"on_each_member's_sign": {"agree": 3, "disagree": 0}, "on_each_pair's_order": {"agree": 1, "disagree": 1, "too_close_to_tell": 1}}, "PBE0-D3(BJ) against ωB97M-V": {"on_each_member's_sign": {"agree": 3, "disagree": 0}, "on_each_pair's_order": {"agree": 2, "disagree": 1}, "mean_difference": 0.0133, "mean_absolute_difference_as_percent_of_the_mean_size": 7.5, "mean_absolute_difference_in_changes_between_members_as_percent_of_their_mean_size": 96.8}, "r²SCAN-D4 against ωB97M-V": {"on_each_member's_sign": {"agree": 3, "disagree": 0}, "on_each_pair's_order": {"agree": 1, "disagree": 1, "too_close_to_tell": 1}, "mean_difference": 0.2, "mean_absolute_difference_as_percent_of_the_mean_size": 13.7, "mean_absolute_difference_in_changes_between_members_as_percent_of_their_mean_size": 112.9}, "B2GP-PLYP-D3(BJ) against ωB97M-V": {"on_each_member's_sign": {"agree": 3, "disagree": 0}, "on_each_pair's_order": {"agree": 2, "disagree": 1}, "mean_difference": 0.0633, "mean_absolute_difference_as_percent_of_the_mean_size": 12.2, "mean_absolute_difference_in_changes_between_members_as_percent_of_their_mean_size": 161.3}}}, {"quantity": "the peak of the total cross section for ionisation by electrons, in Å²", "methods_and_checks": ["The binary-encounter-Bethe (BEB) model, on PySCF's Hartree–Fock orbitals with its threshold moved to DFT's ionisation energy, or on G₀W₀'s levels from ωB97X-D3(BJ). Both have core potentials beyond Ne. On 1 measured peak cross section of a transition metal's compound, BEB on Hartree–Fock's levels is off by 0.30 Å² (2.0%), but that is too few to judge."], "members": [{"member": "Fe(NO)2", "note": "In ωB97M-V, Fe(NO)2 is a mixture of spins (⟨S²⟩ is 3.01, against 0.00 for a pure singlet), and no energy is corrected for that.", "BEB on Hartree–Fock's levels": 8.59, "BEB on G₀W₀'s levels": 10.4}, {"member": "Fe(CO)(NO)2", "note": "In ωB97M-V, Fe(CO)(NO)2 is a mixture of spins (⟨S²⟩ is 2.51, against 0.00 for a pure singlet), and no energy is corrected for that.", "BEB on Hartree–Fock's levels": 10.5, "BEB on G₀W₀'s levels": 13.3}, {"member": "Fe(CO)2(NO)2", "note": "In ωB97M-V, Fe(CO)2(NO)2 is a mixture of spins (⟨S²⟩ is 1.84, against 0.00 for a pure singlet), and no energy is corrected for that.", "BEB on Hartree–Fock's levels": 12.6, "BEB on G₀W₀'s levels": 16.1}], "agreement": {"BEB on G₀W₀'s levels against BEB on Hartree–Fock's levels": {"on_each_member's_sign": {"agree": 3, "disagree": 0}, "on_each_pair's_order": {"agree": 3, "disagree": 0}, "mean_difference": 2.7, "mean_absolute_difference_as_percent_of_the_mean_size": 25.6, "mean_absolute_difference_in_changes_between_members_as_percent_of_their_mean_size": 42.1}}}, {"quantity": "the mean static electronic polarisability, in Å³", "methods_and_checks": ["ωB97M-V without its VV10 term, in PySCF, with all electrons in x2c-TZVPPall and diffuse functions. The polarisability is the electronic part alone, from the dipole in small static fields. The check that follows covers only the members that are marked as within it. On 16 measured polarisabilities (of hydrides, halides, three metallocenes and OsO4), ωB97M-V is off by a mean of 0.31 Å³ (3.6%), which passes the limit of 6% that was set beforehand, as do its trends."], "members": [{"member": "Fe(NO)2", "note": "In ωB97M-V, Fe(NO)2 is a mixture of spins (⟨S²⟩ is 3.01, against 0.00 for a pure singlet), and no energy is corrected for that.", "ωB97M-V": 9.23}, {"member": "Fe(CO)(NO)2", "note": "In ωB97M-V, Fe(CO)(NO)2 is a mixture of spins (⟨S²⟩ is 2.51, against 0.00 for a pure singlet), and no energy is corrected for that.", "ωB97M-V": 12.4}, {"member": "Fe(CO)2(NO)2", "note": "In ωB97M-V, Fe(CO)2(NO)2 is a mixture of spins (⟨S²⟩ is 1.84, against 0.00 for a pure singlet), and no energy is corrected for that.", "ωB97M-V": 14.5}]}]}